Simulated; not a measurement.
{"formula": "Li2(OH)I", "space_group": "Pnma", "property": "large polarons", "method": {"name": "r²SCAN, by Fröhlich's model and Feynman's solution of it, from the band masses, the Born charges and the vibrations at Γ", "program": "dft", "known_error": "In our tests on six simple semiconductors and halides, the electrons' coupling lay within 20% of the value that follows from measurements in five (listed by Devreese, arXiv:cond-mat/0004497) and was half of it in CuCl (whose measured phonon we took from memory), and holes, edges of d or f bands and compounds of Pb, Bi or Po weren't tested."}, "notes": ["Spin–orbit coupling is left out. Where an edge is made of the levels of I, other than s levels, it can change that carrier's mass severalfold, and the other values change with the mass.", "Masses are in electron masses, at the polar phonons' energy from each band edge, and α is the Fröhlich coupling. The model leaves out short-range forces, which can trap a carrier whatever its α.", "Here k is in the reciprocal vectors of the cell that is given.", "The remaining notes are on the crystal's structure and ground state.", "The gap in r²SCAN is typically 20 to 30% too narrow, by our tests.", "With spin–orbit coupling a gap in r²SCAN is usually too narrow, so it needn't be nearer the real one than the gap without."], "caution": "Some of these results are doubtful; see the notes after them.", "values": {"electron_frohlich_coupling": 2.15, "electron_polaron_binding_meV": 87, "electron_polaron_mass_m_e": 0.63, "hole_frohlich_coupling": null, "hole_polaron_binding_meV": null, "hole_polaron_mass_m_e": null, "mean_longitudinal_polar_phonon_meV": 39}, "structure": {"cell": {"a": 10.335, "b": 5.556, "c": 6.664}, "sites": [["Li", "8d", 0.1095, 0.0004, 0.061], ["O", "4c", 0.4804, 0.25, 0.4177], ["H", "4c", 0.4499, 0.25, 0.2804], ["I", "4c", 0.3258, 0.25, 0.9154]], "relaxed_in": "r²SCAN", "starting_structure": "a calculated one from the Materials Project"}, "ground_state": {"method": "r²SCAN", "program": "dft", "energy_above_hull_meV_per_atom": 0, "magnetic_order": "none"}, "notes_on_the_results": {"notes": ["ε∞ is 2.68 and ε₀ is 4.79, and 1/ε∞ − 1/ε₀, as a mean over directions, is 0.164. The longitudinal polar modes that screen most lie between 9 and 90 meV. One mean stands for them only roughly.", "Electrons, at Γ: the conductivity mass is 0.42, and α uses ⟨√m⟩² = 0.42. Summed over the polar modes, α is 2.15, and with a mean phonon of 39 meV the length √(ħ/2mω) is 15.3 Å. The polaron is bound by 86.6 meV, and its mass is 0.63.", "Holes, at the zone-boundary point k = (0, 0.5, 0.5): the conductivity mass is 2.5, and α uses ⟨√m⟩² = 3.2, over 2 bands. Summed over the polar modes, α is 6.04, and with a mean phonon of 39 meV the length √(ħ/2mω) is 5.5 Å. The polaron is bound by 262 meV, and its mass is 29. With the band's anisotropy, the coupling is taken to add to the polaron's mass as α = 6.70 would in a round band. The bands' mixing, which is left out, would make the polaron heavier. By direction and band, the masses run from about 1.2 to 18 or more, so one mass stands for them only roughly. The polaron's binding and mass are unsure, since so strongly coupled a carrier may well trap itself and hop, which a large polaron's model doesn't describe. None of these numbers for the holes counts as a value, since in r²SCAN another valley at Γ, or a flat stretch of the band, lies within 0.05 eV of their edge, and the model leaves that out.", "The remaining notes are on the crystal's structure and ground state.", "The competing phase LiI in space group P6_3mc has its ions in tetrahedra, and isn't the usual form, which is rock salt."]}, "run_times": {"this_property": ["r²SCAN DFPT Γ-point phonons, permittivity and Born charges with their ground state (20 atoms, 24 k-points, further k-points of its own for the field's response): 28 s on 16 vCPUs (AMD EPYC).", "r²SCAN single point with band energies, 2 runs (20 atoms, 24 k-points, bands at 56 k-points): 6 to 9 s each on 16 vCPUs (AMD EPYC).", "r²SCAN single point with band energies, 2 runs (20 atoms, 24 k-points, bands at 4 k-points): 6 s each on 4 vCPUs (AMD EPYC).", "Together these used 12 vCPU-minutes."]}}